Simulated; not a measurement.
{"title": "Dissociative adsorption, on bare Rh(111): MoO₂Cl₂ dissociates at its bond to Cl", "sort": "dissociative adsorption", "process": "Steps of this sort occur in chemical vapour and atomic layer deposition. These molecules and this surface are one of many combinations that were calculated for comparison, and need not be a working process.", "equation": "MoO₂Cl₂ → MoO₂Cl* + Cl*", "notation": "A star marks what is bound to the surface.", "surface": "bare Rh(111)", "molecules": ["MoO₂Cl₂, dichlorodioxomolybdenum"], "series": [{"series": "on several surfaces: MoO₂Cl₂ dissociates at its bond to Cl", "what_changes": "the surface", "here": "bare Rh(111)"}, {"series": "on bare Rh(111): a precursor of Mo dissociates at its bond to Cl", "what_changes": "the rest of the precursor", "here": "MoO₂Cl₂"}, {"series": "on bare Rh(111): MoO₂Cl₂ dissociates at its bond to L", "what_changes": "which ligand L reacts", "here": "Cl"}, {"series": "on bare Rh(111): MoO₂Cl₂ loses one Cl after another, the first as it arrives from the gas", "what_changes": "the number of ligands already lost", "here": 0}], "method": {"slab": "The slab was cut from the bulk crystal, with 4 atomic layers. The lowest 2 are held at the bulk's places. The cell has r²SCAN+rVV10's own lattice constants. For this record DFT relaxed all but the 32 held atoms of the slab's 64 (Rh₆₄), in a periodic cell of 10.71 by 10.71 Å at 120° (0.99 nm²) that is 27.5 Å high.", "dft": "Plane-wave PAW DFT in our DFT code, with a cutoff of 540 eV (around which the plane waves fade out), a 3×3 mesh of k-points centred on Γ, Gaussian smearing of 0.2 eV and a dipole correction. Each gas is one molecule in a box, at the same cutoff. Structures were converged on r²SCAN+rVV10's own forces, to 0.03 eV/Å unless a doubt says otherwise, by our optimiser, in which a learned potential only chooses the next point. Each energy is then a single point with a search for lower electronic states, magnetic ones included. That search keeps the metal's magnetic order. The values in rev-vdW-DF2 and RPBE are such single points on r²SCAN+rVV10's structures, and not those methods' own minima or saddles. RPBE has no dispersion term, so can put a state that dispersion binds, as it does a large adsorbed molecule, far too high.", "search": "Paths were searched with the potential PET-MAD (PET-MAD-S 1.6, learned from r²SCAN without spin), with D3(BJ) added. From 6 choices of reacting atoms it relaxed 224 poses with the bonds half made, tried to climb from 36 of them to saddles, and drove the bonds from 20 other starts, and found 21 paths, repeats included. The choices were of these sorts: over one Rh atom; with the molecule's Mo brought to a Rh atom bonded to nine Rh, and its Cl to a Rh atom bonded to nine Rh; with only the ligand brought to a Rh atom bonded to nine Rh. A second learned potential made 168 further searches for saddles and relaxed 200 poses of the adsorbed gas. 3 of the lowest paths were then tried in DFT. The record gives one that runs downhill from the gas if there is one, and otherwise the lowest, preferring those without side reactions. A lower path, or another reaction altogether, may exist. Any barrier between the gas and the path's start wasn't searched for in DFT.", "zero_point_terms": "They are harmonic, from the vibrations of 6 atoms at and around the reacting bonds, with all the others held. Each is for r²SCAN+rVV10's own states, and needn't suit a method whose value is between others.", "warnings": "The optimiser's points go through the program's interface for dynamics, which can warn of a trajectory's energy whenever the search jumps to an unrelated structure. A real change of electronic state at a given structure shows against its single point, and is then listed as a doubt."}, "known_errors": ["This sort of step missed our check against measurements. Against 10 barriers from the gas to the dissociation of H₂, CH₄ and NH₃ on elemental metals, derived from experiments, r²SCAN+rVV10 was off by 0.34 eV on average (55% of their mean size), and too low in 9. Of 24 differences over 0.3 eV between those cases, r²SCAN+rVV10 had the right sign in 24, and was off by 0.26 eV (35%) on average. Most of the references are for a rigid face, where ours relaxes. That of H₂ on Ru is on the way in from the gas, where ours is a later saddle. No precursor was checked.", "In 97 random steps of this kind, searched with one potential, a second search with twice the tries found a path more than 0.1 eV lower, or one with no barrier, in 16, where barriers averaged 0.9 eV. Three slower ones hadn't ended, and neither search can find a mechanism that wasn't among its routes.", "On our structures, mostly of non-metals, VASP's single points repeated 133 of r²SCAN+rVV10's barriers to 0.008 eV on average (1% of their mean size), and 159 reaction energies to 0.012 eV (1%). A finer k-mesh moved such values by under 0.01 eV on average (under 1%), and by 0.17 eV at most.", "Energies are electronic ones, extrapolated to no smearing, with no zero-point, thermal or entropy terms and no spin–orbit coupling. They hold for this slab and coverage, and the slab's size wasn't varied for this case."], "doubts": ["Some of these results are doubtful; see the notes after them."], "reacting_bonds": {"site_and_mechanism": "with only the ligand brought to a Rh atom bonded to nine Rh", "bonds_to_break": ["Mo65–Cl68"], "pairs_that_the_search_drew_together": ["Cl68–Rh55"]}, "outcome": "No barrier was found along this path. DFT followed it downhill to the reacted state. It starts 0.41 eV below the reactants apart, with the gas's nearest atom 4.1 Å from one of the surface's.", "values": [{"quantity": "barrier from the path's start to its end", "definition": "No saddle was found, in r²SCAN+rVV10. The other methods didn't test that.", "eV": {"r²SCAN+rVV10": 0.0}}, {"quantity": "reaction energy", "definition": "The energy of the path's end less that of the reactants apart. It's negative where the step releases energy. The product is the minimum in which this path ends, and may not be the lowest.", "eV": {"r²SCAN+rVV10": -3.09, "rev-vdW-DF2": -2.54, "RPBE": -0.8}, "agreement": "The slab's 2 methods with dispersion agree on the sign, and span 0.55 eV, or 18% of r²SCAN+rVV10's value. RPBE, without dispersion, has the same sign as r²SCAN+rVV10.", "zero_point_term_to_add_eV": {"r²SCAN+rVV10": 0.0}}, {"quantity": "reaction energy to the lowest product found", "definition": "The same equation's energy, to the lowest product of a separate search over sites and conformers, which a learned potential proposed and DFT relaxed. No path to that product was calculated. This case's series take this value. Its route or site, before it relaxed: with the molecule's Mo brought to a Rh atom bonded to nine Rh, and its Cl to a Rh atom bonded to nine Rh. In it Mo65 is bonded to O66, O67, Cl68, Rh60, Rh59 and Rh55; Cl69 is bonded to Rh52, Rh51 and Rh56.", "eV": {"r²SCAN+rVV10": -3.24, "rev-vdW-DF2": -2.66, "RPBE": -0.95}, "agreement": "The slab's 2 methods with dispersion agree on the sign, and span 0.58 eV, or 18% of r²SCAN+rVV10's value. RPBE, without dispersion, has the same sign as r²SCAN+rVV10."}], "notes": ["In rev-vdW-DF2 the atoms' moments differ much from r²SCAN+rVV10's in the surface before the step and the path's end.", "In RPBE the atoms' moments differ much from r²SCAN+rVV10's in the surface before the step and the path's end."], "states": {"about": "All of these are r²SCAN+rVV10's, unless a key names another method. An atom's number is its place in the cell, and a bonded neighbour is any atom within about 1.3 times the sum of the covalent radii, which at a saddle can be a mere contact. Energies count from the surface before the step, with any arriving gas far away. Atoms' moments are Hirshfeld's. Where a molecule has no bound empty level, its LUMO is a state of its box. A d band's centre is taken from 10 eV below the Fermi level to 5 eV above. The dipole is the whole cell's, and is positive where its positive end is on top.", "in_order": [{"state": "the surface before the step", "is": "a minimum", "bonded_neighbours_Å": {"Rh55": "9 Rh at 2.66 to 2.68"}, "bader_charges_e": {"Rh55": -0.05}, "moments_muB": {"cell": 0.5, "Rh55": -0.46}, "work_function_eV": 5.22, "d_band_centres_from_the_fermi_level_eV": {"Rh55": -1.95}, "cell's_moment_by_method_muB": {"r²SCAN+rVV10": 0.5, "rev-vdW-DF2": 0.0, "RPBE": 0.0}, "dipole_e_Å": 0.01}, {"state": "the arriving gas", "is": "a molecule of MoO₂Cl₂", "lengths_Å": {"Mo65–Cl68": 2.25}, "bonded_neighbours_Å": {"Mo65": "O66 1.68, O67 1.68, Cl69 2.25, Cl68 2.25", "Cl68": "Mo65 2.25"}, "bader_charges_e": {"Mo65": 2.46, "Cl68": -0.48}, "homo_lumo_gap_eV": {"r²SCAN+rVV10": 4.18}}, {"state": "the path's start", "is": "no minimum, but the point from which DFT's free relaxation began, as the potential's search placed it", "energy_eV": -0.41, "lengths_Å": {"Mo65–Cl68": 2.25, "Cl68–Rh55": 4.2}}, {"state": "the path's end", "is": "a minimum", "energy_eV": -3.09, "lengths_Å": {"Mo65–Cl68": 3.85, "Cl68–Rh55": 2.47}, "bonded_neighbours_Å": {"Rh55": "Cl68 2.47, 9 Rh at 2.62 to 2.74", "Mo65": "O66 1.69, O67 1.77, Cl69 2.34, Rh54 2.42, Rh58 2.81, Rh59 2.85", "Cl68": "Rh51 2.39, Rh50 2.45, Rh55 2.47"}, "bader_charges_e": {"Rh55": 0.09, "Mo65": 2.06, "Cl68": -0.4, "sum over the atoms from the gas": -0.52}, "moments_muB": {"cell": 1.81, "Rh55": -0.23, "Mo65": 0.02, "Cl68": -0.02}, "work_function_eV": 5.52, "dipole_e_Å": -0.16, "other_bonds_since_the_reactants": "Rh50–Cl68, Rh51–Cl68, Rh54–Mo65, Rh58–Mo65, Rh58–Cl69, Rh59–Mo65 and Rh59–O67 formed"}]}, "structures": {"about": "Positions in Å of the reacting groups and the atoms that hold them, with the vacuum along +z. The slab is periodic in its plane, so two bonded atoms may be printed a cell apart. The minima and saddles are r²SCAN+rVV10's.", "the path's start": "Rh50 4.02 -0.77 12.51; Rh51 2.68 1.55 12.50; Rh54 6.70 -0.77 12.50; Rh55 5.36 1.55 12.51; Rh58 9.38 -0.77 12.51; Rh59 8.04 1.55 12.51; Mo65 7.34 0.27 17.19; O66 7.38 0.41 18.86; O67 8.12 1.62 16.57; Cl68 5.19 0.25 16.50; Cl69 8.43 -1.59 16.56", "the path's end": "Rh50 4.02 -0.81 12.53; Rh51 2.64 1.57 12.52; Rh54 6.69 -0.81 12.55; Rh55 5.36 1.58 12.51; Rh58 9.43 -0.81 12.61; Rh59 8.05 1.62 12.57; Mo65 7.64 -0.23 14.70; O66 6.57 -0.84 15.86; O67 7.73 1.54 14.65; Cl68 3.94 0.80 14.37; Cl69 9.82 -1.03 15.03"}, "notes_on_the_results": {"doubts": ["In r²SCAN+rVV10 this slab is slightly lower with weak magnetic moments, which are probably an artefact of the functional."]}, "run_times": ["search for the step's paths with the learned potential PET-MAD and D3(BJ) (69 atoms): 2,020 s on 16 vCPUs (AMD EPYC).", "first guesses at the step's saddles with the learned potential PET-MAD and D3(BJ) (69 atoms): 242 s on 16 vCPUs (AMD EPYC).", "searches for saddles and their ends with a learned potential, and not DFT, 3 runs (69 atoms): 19 to 58 s each on one shared H100.", "turning groups about their bonds, with no energies: 2 s on 4 vCPUs (AMD EPYC).", "relaxations with a learned potential, and not DFT, 2 runs (69 atoms): 28 to 32 s each on one shared H100.", "checks of the proposed structures with the learned potential PET-MAD and D3(BJ), 2 runs (69 atoms): 15 to 96 s each on 8 vCPUs (AMD EPYC).", "r²SCAN+rVV10 relaxation in our DFT code, with the learned potential PET-MAD choosing the steps (64 atoms): 126 s on 16 vCPUs (AMD EPYC).", "r²SCAN+rVV10 single point in our DFT code, with a search for lower electronic states (64 atoms): 2,441 s on 16 vCPUs (AMD EPYC).", "r²SCAN+rVV10 relaxation in our DFT code, with the learned potential PET-MAD choosing the steps, 9 runs (64 to 69 atoms): 311 to 5,948 s each on 32 vCPUs (AMD EPYC, Intel Xeon).", "r²SCAN+rVV10 single point in our DFT code, with a search for lower electronic states, 11 runs (64 to 69 atoms): 251 to 754 s each on 32 vCPUs (AMD EPYC, Intel Xeon).", "r²SCAN+rVV10 relaxation of a molecule in our DFT code, with the learned potential PET-MAD choosing the steps (5 atoms): 17 s on 8 vCPUs (AMD EPYC).", "r²SCAN+rVV10 single point of a molecule in our DFT code, with a search for lower electronic states (5 atoms): 25 s on 8 vCPUs (AMD EPYC).", "r²SCAN+rVV10 search for saddles and their ends in our DFT code, with the learned potential PET-MAD choosing the steps (69 atoms): 23,722 s on 32 vCPUs (AMD EPYC).", "search for the lowest product with the learned potential PET-MAD and D3(BJ) (69 atoms): 258 s on 16 vCPUs (AMD EPYC).", "rev-vdW-DF2 single point in our DFT code, with a search for lower electronic states, 3 runs (64 to 69 atoms): 107 to 171 s each on 32 vCPUs (AMD EPYC).", "RPBE single point in our DFT code, with a search for lower electronic states, 3 runs (64 to 69 atoms): 135 to 197 s each on 32 vCPUs (AMD EPYC).", "rev-vdW-DF2 single point of a molecule in our DFT code, with a search for lower electronic states (5 atoms): 18 s on 8 vCPUs (AMD EPYC).", "RPBE single point of a molecule in our DFT code, with a search for lower electronic states (5 atoms): 9 s on 8 vCPUs (AMD EPYC).", "r²SCAN+rVV10 force constants by finite differences in our DFT code, 2 runs (64 to 69 atoms): 475 to 1,603 s each on 32 vCPUs (AMD EPYC, Intel Xeon).", "r²SCAN+rVV10 force constants by finite differences in our DFT code (5 atoms): 70 s on 8 vCPUs (AMD EPYC)."]}